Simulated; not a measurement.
{"formula": "YMgNi", "space_group": "C2/m", "property": "relaxed structure and formation energy", "method": {"name": "r²SCAN", "program": "dft", "known_error": "On alloys and other crystals with few anions or none in our tests, it missed measured formation enthalpies by 0.05 eV per atom and volumes by 1.5% on average. Its competing phases and elements may have used any of our builds. Put on one zero, their energies agreed within 0.13 meV per atom in nine of ten, but about one magnetic run in fifty ended in another state."}, "notes": ["A learned potential took the relaxation's first steps, and DFT finished it. No distortion of lower symmetry was looked for, except any that an order of spins or orbitals brings, so the crystal may be unstable against one.", "The hull is built from a list of measured and predicted phases of these elements, in the same method. Most of those were relaxed by a learned potential and then loosely by DFT, which in a few left the potential's cell as it was.", "In our tests the cohesive energies of 22 transition metals missed by 0.4 eV per atom on average, and a compound carries its elements' errors in proportion.", "The states at the Fermi level are averaged over about 0.1 eV.", "The formation energy is relative to hcp Y (ferromagnetic in r²SCAN, unlike the real metal; the moments lower that metal by about 40 meV per Y atom), hcp Mg and ferromagnetic fcc Ni."], "values": {"formation_energy_eV_per_atom": -0.273, "energy_above_hull_meV_per_atom": 15, "cohesive_energy_eV_per_atom": 3.77, "band_gap_eV": 0.0, "states_at_fermi_level_per_eV_per_atom": 0.67, "unenhanced_sommerfeld_coefficient_mJ_per_K2_per_mol_of_atoms": 1.59, "density_g_per_cm3": 4.63, "volume_Å3_per_atom": 20.54, "magnetic_order": "none", "dimensions_of_bonding": 3, "is_polar": false, "nearest_neighbours_Å": {"Ni–Ni": 2.43, "Mg–Ni": 2.68, "Y–Ni": 2.86}, "neighbours": {"Y": "5 Ni (2 at 2.86, 2 at 2.89 and 1 at 2.97 Å), 6 Mg at 3.30 to 3.62 Å and 3 Y (1 at 3.41 and 2 at 3.63 Å)", "Mg": "3 Ni (2 at 2.68 and 1 at 2.84 Å), 3 Mg (2 at 2.95 and 1 at 3.23 Å) and 5 Y (2 at 3.30, 1 at 3.33 and 2 at 3.40 Å)", "Ni": "1 Ni at 2.43 Å, 3 Mg (2 at 2.68 and 1 at 2.84 Å) and 5 Y (2 at 2.86, 2 at 2.89 and 1 at 2.97 Å)"}, "lowest_mixture_of_other_formulas": [{"formula": "Y2Mg3Ni2", "space_group": "Cmmm", "share_of_atoms": 0.583, "formation_energy_eV_per_atom": -0.248, "structure_is_by_analogy": true}, {"formula": "Y2MgNi2", "space_group": "P4/mbm", "share_of_atoms": 0.417, "formation_energy_eV_per_atom": -0.318, "structure_is_from": "the Materials Project"}], "energy_above_that_mixture_meV_per_atom": 4}, "structure": {"cell": {"a": 10.072, "b": 3.936, "c": 7.346, "beta": 122.19}, "sites": [["Y", "4i", 0.0735, 0, 0.3375], ["Mg", "4i", 0.316, 0, 0.9194], ["Ni", "4i", 0.369, 0, 0.3397]], "relaxed_in": "r²SCAN", "before_relaxation": {"source": "a calculated one from the Open Quantum Materials Database", "space_group": "C2/m", "cell": {"a": 10.074, "b": 3.938, "c": 7.357, "beta": 122.28}, "sites": [["Y", "4i", 0.0738, 0, 0.3379], ["Mg", "4i", 0.3175, 0, 0.9203], ["Ni", "4i", 0.3666, 0, 0.3382]]}}, "notes_on_the_results": {"notes": ["The crystal lies 15 meV per atom above another structure of this formula, one built by analogy in space group Cmcm. That structure has a formation energy of −0.289 eV per atom and 21.2 Å³ per atom, and is listed with 6 atoms in its primitive cell. On its own mesh of k-points, that structure's gap is zero in r²SCAN.", "No lower state came from starting with parallel or opposed spins."]}, "run_times": {"relaxation_and_ground_state": ["The learned potential PET-OMat, first guess at the structure, which DFT may not use (6 atoms): 8 s on 4 vCPUs (AMD EPYC).", "r²SCAN single point, 8 runs (6 atoms): from 9 s (240 k-points, light settings) to 23 s (240 k-points, spin-polarised, light settings) on 4 vCPUs (AMD EPYC), summing to 2.1 min.", "r²SCAN single point, 4 runs (12 atoms, spin-polarised, light settings): from 11 s to 16 s (both of those: 120 k-points) on 16 vCPUs (AMD EPYC), summing to 53 s.", "r²SCAN relaxation, 2 runs (6 atoms): 12 s (300 k-points, 6 steps) and 19 s (756 k-points, 4 steps) on 16 vCPUs (AMD EPYC).", "r²SCAN single point with band energies (6 atoms, 400 k-points, bands at 477 k-points): 9 s on 16 vCPUs (AMD EPYC).", "Together these used 34 vCPU-minutes."]}}